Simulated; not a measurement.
{"series": "adsorption of a growth species, as the crystal changes (reaction: GaCl(g) → GaCl*; face: (001)-β2(2×4); cover: none)", "what_changes": "the crystal", "about": "These values are gathered from the members' own records, and the series may have further members that aren't given here. A pair of members is compared in the methods that have both. The methods disagree on it if two put it in opposite orders, each by more than any stated margin, and it's otherwise too close to tell if one is within that margin. Signs are counted likewise. A percentage is null where the mean size is within the margin. Agreement between methods doesn't show that they're right.", "quantities": [{"quantity": "the adsorption energy, in eV", "methods_and_checks": ["Plane-wave PAW DFT on slabs in the DFT code, with no zero-point terms. A learned potential proposed the structures, r²SCAN+rVV10 converged them, and any other method is a single point on those. This sort of step hasn't been checked against measurements. Where 17 of our saddles' energies from the gas were set against experiments, mostly for small molecules on silicon and metals, r²SCAN+rVV10 was off by 0.38 eV on average (70% of their mean size), and too low in 16. On the same structures the error was 0.30 eV (55%) in rev-vdW-DF2, 0.28 eV (51%) in RPBE. RPBE has no dispersion term, so can put a state that dispersion binds, as it does a large adsorbed molecule, far too high. The methods' agreement is therefore also counted without it."], "members": [{"member": "GaAs", "note": "Its own record lists a doubt. It opens a bond of the surface's as it binds.", "r²SCAN+rVV10": -2.45, "HSE06-D3(BJ)": -2.57, "rev-vdW-DF2": -1.81, "RPBE": -1.09, "ωB97M-V": -2.35}, {"member": "InAs", "note": "Its own record lists a doubt. It opens a bond of the surface's as it binds.", "r²SCAN+rVV10": -2.49, "HSE06-D3(BJ)": -2.61, "rev-vdW-DF2": -1.82, "RPBE": -1.19}], "agreement": {"margin": 0.03, "all methods but RPBE": {"on_each_member's_sign": {"agree": 2, "disagree": 0}, "on_each_pair's_order": {"agree": 0, "disagree": 0, "too_close_to_tell": 1}}, "all methods": {"on_each_member's_sign": {"agree": 2, "disagree": 0}, "on_each_pair's_order": {"agree": 0, "disagree": 0, "too_close_to_tell": 1}}, "HSE06-D3(BJ) against r²SCAN+rVV10": {"on_each_member's_sign": {"agree": 2, "disagree": 0}, "on_each_pair's_order": {"agree": 1, "disagree": 0}, "mean_difference": -0.12, "mean_absolute_difference_as_percent_of_the_mean_size": 4.9, "mean_absolute_difference_in_changes_between_members_as_percent_of_their_mean_size": 0.0}, "rev-vdW-DF2 against r²SCAN+rVV10": {"on_each_member's_sign": {"agree": 2, "disagree": 0}, "on_each_pair's_order": {"agree": 0, "disagree": 0, "too_close_to_tell": 1}, "mean_difference": 0.655, "mean_absolute_difference_as_percent_of_the_mean_size": 26.5, "mean_absolute_difference_in_changes_between_members_as_percent_of_their_mean_size": 75.0}, "RPBE against r²SCAN+rVV10": {"on_each_member's_sign": {"agree": 2, "disagree": 0}, "on_each_pair's_order": {"agree": 1, "disagree": 0}, "mean_difference": 1.33, "mean_absolute_difference_as_percent_of_the_mean_size": 53.8, "mean_absolute_difference_in_changes_between_members_as_percent_of_their_mean_size": 150.0}}}]}